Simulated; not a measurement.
{"formula": "FeP4O12", "space_group": "P-1", "property": "orbital make-up of the electronic states", "method": {"name": "r²SCAN+U (U = 2.5 eV on Fe), with Löwdin's projections of the states", "program": "our DFT code", "known_error": "In our tests on eleven compounds of Cr to Ni, VASP's U, which acts on other orbitals than our DFT code's, gave the d states 1 to 9 points more of the valence edge, in one made the lowest empty state another band's, and moved the d states' centre up by up to 0.4 eV and the anion's p down by up to 0.6 in the five where those were compared, while another choice of orbitals often changes a share by 10 to 60% of itself."}, "notes": ["Our DFT code projects the states on free atoms' orbitals, made orthogonal by Löwdin's method, and our own script averages over energy, so counts and shares are approximate.", "A shell's centre is the mean energy of the middle 80% of its filled states, over all its element's atoms, and its marks are the means around their 10% and 90% points. Its count includes its share of the bonds, so a formally empty shell has one too.", "Energies are from the valence-band top, and states are counted down to −12 eV. A shell may have gaps between its marks, so its centre is a mean and needn't be a level. Weight in a distant band can pull a mark far out, and the centre too.", "The U lowers the filled states of the shell that it acts on and raises the empty ones, so these figures depend on its size.", "The shares of the highest filled and the lowest empty state are means over any states that are degenerate with them. Those within 0.3 eV can differ, since a flatter band nearby can outweigh that state.", "The rest of the states lies in shells that aren't named, such as most elements' outer s, or in no orbital, as between the atoms. Most metals' empty p shells aren't projected on, so their neighbours' counts and shares take in part of that weight.", "The remaining notes are on the crystal's structure and ground state.", "In our tests on oxides, the gap in r²SCAN with a U missed measured ones by 0.5 eV on average, and was about as often too wide as too narrow.", "r²SCAN+U can choose the wrong magnetic order, or give one to a crystal that really has none."], "caution": "Some of these results are doubtful; see the notes after them.", "values": {"filled_shells": {"Fe 3d": {"electrons_per_atom": 5.6, "centre_eV": -5.71, "lower_mark_eV": -7.6, "upper_mark_eV": -1.9}, "P 3p": {"electrons_per_atom": 1.1, "centre_eV": -5.85, "lower_mark_eV": -10.5, "upper_mark_eV": -1.9}, "O 2p": {"electrons_per_atom": 5.0, "centre_eV": -3.12, "lower_mark_eV": -7.5, "upper_mark_eV": -0.7}}, "shares_within_0.3_eV_of_the_valence_band_top_percent": {"O 2p": 93, "Fe 3d": 3, "P 3p": 1, "the rest": 2}, "shares_within_0.3_eV_of_the_conduction_band_bottom_percent": {"O 2p": 90, "P 3p": 3, "Fe 3d": 2, "the rest": 5}, "shares_of_the_highest_filled_state_percent": {"O 2p": 93, "Fe 3d": 3, "P 3p": 1, "the rest": 3}, "shares_of_the_lowest_empty_state_percent": {"O 2p": 88, "P 3p": 4, "Fe 3d": 2, "the rest": 5}, "other_spins_edge_below_the_valence_band_top_eV": 0.15, "other_spins_edge_above_the_conduction_band_bottom_eV": 1.81, "top_and_bottom_have_opposite_spins": false}, "structure": {"cell": {"a": 5.013, "b": 9.378, "c": 10.524, "alpha": 72.22, "beta": 86.03, "gamma": 84.28}, "sites": [["Fe", "1a", 0, 0, 0], ["Fe", "1g", 0, 0.5, 0.5], ["P", "2i", 0.1507, 0.2652, 0.1065], ["P", "2i", 0.2571, 0.626, 0.7155], ["P", "2i", 0.4686, 0.728, 0.4493], ["P", "2i", 0.4709, 0.9779, 0.1992], ["O", "2i", 0.0623, 0.2064, 0.0007], ["O", "2i", 0.0766, 0.5313, 0.6749], ["O", "2i", 0.0997, 0.7311, 0.7918], ["O", "2i", 0.234, 0.0239, 0.8304], ["O", "2i", 0.2352, 0.3087, 0.5442], ["O", "2i", 0.2762, 0.4115, 0.0581], ["O", "2i", 0.3077, 0.6205, 0.4144], ["O", "2i", 0.3102, 0.9199, 0.1141], ["O", "2i", 0.3499, 0.7565, 0.585], ["O", "2i", 0.3532, 0.1418, 0.2009], ["O", "2i", 0.412, 0.8936, 0.3529], ["O", "2i", 0.4973, 0.5362, 0.7876]], "relaxed_in": "r²SCAN+U (U = 2.5 eV on Fe)", "starting_structure": "a calculated one from the Materials Project"}, "ground_state": {"method": "r²SCAN+U", "program": "our DFT code", "energy_above_hull_meV_per_atom": 87, "magnetic_order": "ferrimagnetic"}, "notes_on_the_results": {"notes": ["What a shell has below the lowest energy that is counted, as in the 2s bands of N, O and F, is left out, so its count can be short. That limit may run through a band here, so the marks and centres of P 3p may depend on it.", "The remaining notes are on the crystal's structure and ground state.", "The crystal's relaxation began in space group C2/m with 34 atoms in the primitive cell, and didn't keep that symmetry."]}, "run_times": {"this_property": ["Our DFT code, r²SCAN+U single point with density of states (34 atoms, 45 k-points, 462-point k-mesh for the density of states, spin-polarised): 6.3 min on 16 vCPUs (Intel Xeon)."]}}